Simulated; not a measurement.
{"formula": "Cm2Se2S", "space_group": "Cmcm", "property": "refractive index and optical absorption", "method": {"name": "r²SCAN+rVV10 by independent particles, moved to HSE06's gap, without excitons, local fields, phonons or spin–orbit coupling", "program": "dft", "known_error": "We have no test on magnets, and in our tests on 54 other crystals with direct gaps over 1.2 eV, it missed the refractive index measured below the gap by 3% on average."}, "notes": ["In a magnet one shift for all transitions is crude, and those within an ion's own shell, which colour many such crystals, are missing. If p, d or f levels of Cm form a band edge, spin–orbit coupling mixes them, which can brighten a weak or forbidden transition, though not one that parity forbids, and can shrink the spread between polarisations. r²SCAN+rVV10 misplaces the f levels of Cm, so the transitions from or to them are unreliable.", "Spin–orbit coupling, which is left out, narrows the band gap by an estimated 0.07 eV, and may move the onsets by as much.", "The onsets share the error of HSE06's gap. We have no test on such magnets, and in our tests on four magnetic dioxides of actinides HSE06 missed the measured gap by 0.3 eV on average.", "Coordinates of k are in the reciprocal axes of the conventional cell.", "The remaining notes are on the crystal's structure and ground state.", "Nearly all the compounds of Cm from which the hull is built are copies of like elements' compounds, so a missing competing phase is likelier than usual.", "r²SCAN+rVV10 can choose the wrong magnetic order, or give one to a crystal that really has none."], "caution": "Some of these results are doubtful; see the notes after them.", "values": {"refractive_index_at_long_wavelengths": 2.8, "electronic_permittivity": 7.84, "refractive_index_at_589_nm": 3.23, "refractive_index_at_589_nm_by_polarisation": {"along a": 3.44, "along b": 3.08, "along c": 3.14}, "birefringence_at_long_wavelengths": 0.114, "birefringence_at_589_nm": 0.368, "abbe_number": null, "onset_of_direct_absorption_at_1_per_μm_eV": 2.08, "onset_above_band_gap_eV": 1.11, "onset_of_direct_absorption_at_10_per_μm_eV": 2.7, "direct_absorption_at_589_nm_per_μm": 1.5, "efficiency_of_an_ideal_solar_cell_0.5_μm_thick_by_direct_absorption_percent": 8.3}, "structure": {"cell": {"a": 4.04, "b": 13.298, "c": 9.614}, "sites": [["Cm", "4a", 0, 0, 0], ["Cm", "4c", 0, 0.2612, 0.25], ["Se", "8f", 0, 0.3515, 0.5662], ["S", "4c", 0, 0.9032, 0.25]], "relaxed_in": "r²SCAN+rVV10", "starting_structure": "a guess, made by putting other elements into another crystal's structure, with its cell estimated from like compounds, by learned potentials and a fit to DFT's volumes"}, "ground_state": {"method": "r²SCAN+rVV10", "program": "dft", "energy_above_hull_meV_per_atom": 14, "magnetic_order": "ferrimagnetic"}, "notes_on_the_results": {"notes": ["Every transition is moved up by 0.47 eV, which makes the least direct gap 1.50 eV, as in HSE06. The band gap in HSE06 is 0.97 eV, and without phonons nothing is absorbed between the two.", "The transition across r²SCAN+rVV10's least direct gap, at a point near k = (0, 0.52, 0), is forbidden or nearly so: its Kane energy 2|p|²/m is under 0.01 eV. The first transition at that point whose mean Kane energy is 1 eV or more lies 0.69 eV higher.", "Direct absorption that is under 1 per μm, but can still matter in a thick piece, begins at the least direct gap of 1.50 eV.", "Some polarisation reaches 1 per μm at 2.07 eV, and at 2.33 eV all of them do, a spread of 0.26 eV. By axis, it is first reached at 2.09 eV along a, 2.33 eV along b and 2.07 eV along c.", "Up to 9 eV, the mean ε₂, smoothed by 0.1 eV, has peaks of 9.9 at 5.0 eV and 9.9 at 5.9 eV.", "Light of 589 nm lies above the direct gap, so the index there is the real part of a complex one, which we haven't tested and which can change fast with the wavelength. The mean index rises by 0.2803 from 656 to 486 nm, for an Abbe number of 7.9, which doesn't count, since the crystal absorbs at or near those wavelengths.", "Sunlight (AM1.5G) offers 49.6 mA/cm² above the band gap of 0.97 eV, of which a film 500 nm thick on a mirror, with no reflection at its front, absorbs 13.8 by direct transitions. With only the radiative loss of a perfect absorber with that gap, a film's efficiency would be 8.3%. With so indirect a gap a real film also absorbs with a phonon's help, as silicon does, and could be far more efficient.", "The remaining notes are on the crystal's structure and ground state.", "Its opposed Cm moments are equal, as in an antiferromagnet, and it counts as ferrimagnetic only because no symmetry relates their sites.", "At its size, the gap in r²SCAN+rVV10 is typically 20 to 40% too narrow, by our tests, and can be under half the real one."]}, "run_times": {"this_property": ["HSE06 single point with band energies, 2 runs (10 atoms, 45 k-points, bands at 3 k-points, spin-polarised): 2.0 to 4.0 min each on 16 vCPUs.", "PBEsol+U single point, 2 runs (10 atoms, 12 k-points, spin-polarised): 7 to 13 s each on 4 vCPUs (Intel Xeon).", "PBEsol+U search for the lowest filling of the orbitals (10 atoms, 12 k-points, spin-polarised, light settings): 10 s on 4 vCPUs (Intel Xeon).", "r²SCAN+rVV10 single point with independent-particle optics, 2 runs (10 atoms, 162 k-points, spin-polarised): 58 s (1 k-point for the optics, 64 empty bands) and 4.5 min (96 empty bands, k·p interpolation between the k-points) on 16 vCPUs.", "Together these used 3.1 vCPU-hours."]}}